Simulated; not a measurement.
{"formula": "NaLiFe2Si4O12", "space_group": "C2", "property": "electric field gradients and quadrupole couplings", "method": {"name": "r²SCAN+U (U = 2.5 eV on Fe)", "program": "dft", "known_error": "In our tests on 74 crystals, none a known magnet or with a U, 83 quadrupole couplings lay typically 10% from the measured ones, but small ones can be far off, and in four salts with nearly degenerate d orbitals Fe's Mössbauer splittings were mostly 1.6 to 3 times too large."}, "notes": ["The gradients are for atoms at rest. Vzz is the tensor's principal value of largest size. A coupling is the size of eQVzz/h, for the isotope's tabulated quadrupole moment Q (Stone, IAEA, INDC(NDS)-0833, 2021). A site's number counts its element's sites in the structure's order.", "The gradients are those of the magnetic state, whose order, uneven filling of the orbitals or slight distortion can give a site a gradient or an asymmetry that the structure's symmetry forbids. Where it makes a site's atoms differ, the largest is given. An NQR line leaves out the hyperfine field of that order, which would split it.", "The remaining notes are on the crystal's structure and ground state.", "In our tests on oxides, the gap in r²SCAN with a U missed measured ones by 0.5 eV on average, and was about as often too wide as too narrow.", "r²SCAN+U can choose the wrong magnetic order, or give one to a crystal that really has none."], "caution": "Some of these results are doubtful; see the notes after them.", "structure": {"cell": {"a": 9.671, "b": 8.758, "c": 5.304, "beta": 108.78}, "sites": [["Na", "2a", 0, -0.0004, 0], ["Li", "2b", 0, 0.4528, 0.5], ["Fe", "2a", 0, 0.6033, 0], ["Fe", "2b", 0, 0.8068, 0.5], ["Si", "4c", 0.2051, 0.2935, 0.9982], ["Si", "4c", 0.2067, 0.1147, 0.5013], ["O", "4c", 0.1147, 0.62, 0.3946], ["O", "4c", 0.1167, 0.7851, 0.8936], ["O", "4c", 0.1335, 0.4595, 0.9232], ["O", "4c", 0.14, 0.9462, 0.4406], ["O", "4c", 0.1461, 0.195, 0.722], ["O", "4c", 0.1462, 0.2101, 0.2208]], "relaxed_in": "r²SCAN+U (U = 2.5 eV on Fe)", "starting_structure": "a calculated one from the Materials Project"}, "values": {"sites": {"Na": {"Vzz_1e21_V_per_m2": 1.46, "asymmetry": 0.12, "Vzz_axis": "at 83° to its shortest bond (to O)", "isotope": "23Na", "quadrupole_coupling_size_MHz": 3.67, "highest_NQR_line_MHz": 1.84}, "Li": {"Vzz_1e21_V_per_m2": -0.069, "asymmetry": 0.09, "isotope": "7Li", "quadrupole_coupling_size_MHz": 0.067, "highest_NQR_line_MHz": 0.034}, "Fe1": {"Vzz_1e21_V_per_m2": -0.92, "asymmetry": 0.79}, "Fe2": {"Vzz_1e21_V_per_m2": -1.46, "asymmetry": 0.27}, "Si1": {"Vzz_1e21_V_per_m2": -2.82, "asymmetry": 0.11}, "Si2": {"Vzz_1e21_V_per_m2": -2.25, "asymmetry": 0.31}, "O1": {"Vzz_1e21_V_per_m2": 4.72, "asymmetry": 0.84, "isotope": "17O", "quadrupole_coupling_size_MHz": 2.92, "highest_NQR_line_MHz": 0.793}, "O2": {"Vzz_1e21_V_per_m2": 5.2, "asymmetry": 1.0, "isotope": "17O", "quadrupole_coupling_size_MHz": 3.22, "highest_NQR_line_MHz": 0.851}, "O3": {"Vzz_1e21_V_per_m2": 6.29, "asymmetry": 0.17, "isotope": "17O", "quadrupole_coupling_size_MHz": 3.9, "highest_NQR_line_MHz": 1.16}, "O4": {"Vzz_1e21_V_per_m2": 6.55, "asymmetry": 0.07, "isotope": "17O", "quadrupole_coupling_size_MHz": 4.05, "highest_NQR_line_MHz": 1.21}, "O5": {"Vzz_1e21_V_per_m2": 8.44, "asymmetry": 0.16, "isotope": "17O", "quadrupole_coupling_size_MHz": 5.23, "highest_NQR_line_MHz": 1.56}, "O6": {"Vzz_1e21_V_per_m2": 8.86, "asymmetry": 0.1, "isotope": "17O", "quadrupole_coupling_size_MHz": 5.48, "highest_NQR_line_MHz": 1.64}}}, "ground_state": {"method": "r²SCAN+U", "program": "dft", "energy_above_hull_meV_per_atom": 4, "magnetic_order": "antiferromagnetic"}, "notes_on_the_results": {"notes": ["Where the asymmetry is near 1, Vzz's sign and axis say little."]}, "run_times": {"this_property": ["r²SCAN+U single point with electric field gradients (40 atoms, 112 k-points, spin-polarised): 82 s on 16 vCPUs (Intel Xeon)."]}}